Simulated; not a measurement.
{"formula": "TlNpWO6", "space_group": "C2/m", "property": "refractive index and optical absorption", "method": {"name": "r²SCAN by independent particles, moved to HSE06's gap, without excitons, local fields, phonons or spin–orbit coupling", "program": "dft", "known_error": "In our test on PbTe, whose gap spin–orbit coupling nearly closes, this method falsely made it a solar cell of 28% efficiency."}, "notes": ["Spin–orbit coupling, which is left out, splits a partly filled f shell, and may change the gap and this spectrum markedly.", "The onsets share the error of HSE06's gap. We have no test on such magnets, and in our tests on four magnetic dioxides of actinides HSE06 missed the measured gap by 0.3 eV on average.", "Coordinates of k are in the reciprocal axes of the conventional cell.", "The remaining notes are on the crystal's structure and ground state.", "A partly filled 5f shell has several states in r²SCAN, and a calculation can end in one that is up to 0.1 eV per atom above the lowest, with another gap and another ranking of the magnetic orders. An order of the 5f electrons can distort a crystal far more here than it really does: in our tests it strained a cubic one by 3.5%.", "The ground state's moments on neptunium are the spins alone, without the orbital moments that spin–orbit coupling brings. The real moments on neptunium, and their order, may be quite different, or they may vanish.", "r²SCAN puts the filled 5f levels of neptunium too high and the empty ones too low, so the real gap may be much wider than r²SCAN's, as it was by 1.5 to 2 eV in our tests of three dioxides.", "The ground state's two gaps alone don't show whether spin–orbit coupling has inverted the bands.", "With spin–orbit coupling a gap in r²SCAN is usually too narrow, unless the bands are inverted, so it needn't be nearer the real one than the gap without.", "r²SCAN can choose the wrong magnetic order, or give one to a crystal that really has none."], "caution": "Some of these results are doubtful; see the notes after them.", "values": {"refractive_index_at_long_wavelengths": 2.16, "electronic_permittivity": 4.67, "refractive_index_at_589_nm": 2.27, "refractive_index_at_589_nm_by_polarisation": {"along b": 2.25, "at 25° from c": 2.27, "at 60° from a": 2.3}, "birefringence_at_long_wavelengths": 0.027, "birefringence_at_589_nm": 0.046, "abbe_number": null, "onset_of_direct_absorption_at_1_per_μm_eV": 2.57, "onset_above_band_gap_eV": 0.58, "onset_of_direct_absorption_at_10_per_μm_eV": 3.19, "direct_absorption_at_589_nm_per_μm": 0.47, "efficiency_of_an_ideal_solar_cell_0.5_μm_thick_by_direct_absorption_percent": 12.4}, "structure": {"cell": {"a": 13.286, "b": 7.405, "c": 7.831, "beta": 125.18}, "sites": [["Tl", "4i", 0.3446, 0, 0.4861], ["Np", "2a", 0, 0, 0], ["Np", "2c", 0, 0, 0.5], ["W", "4e", 0.25, 0.25, 0], ["O", "4i", 0.0732, 0, 0.3422], ["O", "4i", 0.2922, 0, 0.0246], ["O", "8j", 0.1271, 0.2207, 0.7116], ["O", "8j", 0.1346, 0.1871, 0.0658]], "relaxed_in": "r²SCAN", "starting_structure": "a calculated one from the Alexandria database"}, "ground_state": {"method": "r²SCAN", "program": "dft", "energy_above_hull_meV_per_atom": 73, "magnetic_order": "ferromagnetic"}, "notes_on_the_results": {"notes": ["Spin–orbit coupling takes much of r²SCAN's gap, so this spectrum, which lacks it, may be far from the real one.", "Every transition is moved up by 1.74 eV, which makes the least direct gap 2.01 eV, as in HSE06. The band gap in HSE06 is 1.99 eV, and without phonons nothing is absorbed between the two.", "The transition across r²SCAN's least direct gap, at the zone-boundary point k = (1, 0, −0.5), is weak: its Kane energy 2|p|²/m is 0.02 eV, as a mean over polarisations. The first transition at that point whose mean Kane energy is 1 eV or more lies 2.74 eV higher.", "Direct absorption that is under 1 per μm, but can still matter in a thick piece, begins at the least direct gap of 2.01 eV.", "Some polarisation reaches 1 per μm at 2.04 eV, but from 2.23 to 2.47 eV none does, and only at 2.69 eV do they all. The first polarisation lies nearly perpendicular to the bc plane and the last along a, 42° apart. In between, the strongest absorption falls back to 0.71 per μm, at 2.42 eV.", "Up to 9 eV, the mean ε₂, smoothed by 0.1 eV, has peaks of 1.2 at 3.2 eV and 6.1 at 6.8 eV.", "Light of 589 nm lies above the direct gap, so the index there is the real part of a complex one, which we haven't tested and which can change fast with the wavelength. The mean index rises by 0.1104 from 656 to 486 nm, for an Abbe number of 11.5, which doesn't count, since the crystal absorbs at or near those wavelengths.", "Sunlight (AM1.5G) offers 14.8 mA/cm² above the band gap of 1.99 eV, of which a film 500 nm thick on a mirror, with no reflection at its front, absorbs 8.1. With only the radiative loss of a perfect absorber with that gap, a film's efficiency would be 12.4%. That is as uncertain as the absorption near the edge.", "The shift exceeds the gap that it corrects, so the strength of the absorption near the edge is uncertain. Where that absorption is strong, the index is uncertain too, even at long wavelengths. In a magnet one shift for all transitions is crude, and those within an ion's own shell, which colour many such crystals, are missing. With Tl and Np, spin–orbit coupling could lower the edge by anything from almost nothing to about 1.2 eV, and no value from this spectrum is corrected for that. If p, d or f levels of Tl, Np and W form a band edge, spin–orbit coupling mixes them, which can brighten a weak or forbidden transition, though not one that parity forbids, and can shrink the spread between polarisations. r²SCAN misplaces the f levels of Np, so the transitions from or to them are unreliable.", "A weaker band lies below the main absorption, and the onset at 1 per μm may be either's.", "The remaining notes are on the crystal's structure and ground state.", "The crystal's relaxation moved far from the starting structure.", "The crystal's relaxation began in space group Imma with 18 atoms in the primitive cell, and didn't keep that symmetry."]}, "run_times": {"this_property": ["HSE06 single point with band energies, 2 runs (18 atoms, 3×3×3 k-mesh, bands at 6 k-points, spin-polarised): 4.0 to 6.7 min each on 16 vCPUs (Intel Xeon).", "PBEsol+U single point, 2 runs (18 atoms, 2×2×2 k-mesh, spin-polarised): 23 s to 3.2 min each on 4 vCPUs (Intel Xeon).", "PBEsol+U search for the lowest filling of the orbitals (18 atoms, 2×2×2 k-mesh, spin-polarised, light settings): 4.2 min on 4 vCPUs (Intel Xeon).", "r²SCAN single point with independent-particle optics, 2 runs (18 atoms, 5×5×5 k-mesh, spin-polarised): 2.0 min (1 k-point for the optics, 56 empty bands) and 10 min (97 empty bands, k·p interpolation between the k-points) on 16 vCPUs (Intel Xeon).", "Together these used 6.6 vCPU-hours."]}}